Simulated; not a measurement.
{"formula": "PrH2", "space_group": "Fm-3m", "property": "relaxed structure and ground state", "method": {"name": "SCAN", "program": "VASP 6.6.1", "in_general": "The crystal is relaxed with density functional theory in VASP, a plane-wave PAW code, using SCAN, a meta-GGA functional, with spin. DFT starts from a learned potential's guess (PET-MAD or PET-OMat) where that lies near the starting structure, and from the starting structure too where the guess goes far. A few collinear magnetic orders are tried wherever a moment survives, and the relaxation keeps the starting symmetry unless such an order lowers it. All this is at 0 K, for perfectly ordered crystals, without zero-point energy, spin–orbit coupling, a Hubbard U or long-range dispersion forces. VASP gives the energies, forces and stresses, and our own optimiser moves the atoms and the cell, with the stress corrected for the finite cutoff.", "caveats": ["Holding 4f in the core can leave false steps in formation energy against La and Lu, which keep it in the valence. We haven't measured them in SCAN. A frozen 4f shell overstates the lanthanides' contraction. In our r²SCAN tests against measured cells, insulators' volumes were typically 2% too large with Pr or Nd and 1 to 2% too small with Dy to Tm, against 0.5% too large with Y, La or Lu.", "Our PAW files hold the 4f electrons of Pr in the core, as those of a trivalent ion, so its 4f moments and levels are left out unless a method treats that shell by name."]}, "notes": ["Pr is calculated as trivalent, with its 4f electrons held in the core, so their moment and levels are left out.", "Holding 4f in the core can leave false steps in formation energy against La and Lu, which keep it in the valence. We haven't measured them in SCAN. A frozen 4f shell overstates the lanthanides' contraction. In our r²SCAN tests against measured cells, insulators' volumes were typically 2% too large with Pr or Nd and 1 to 2% too small with Dy to Tm, against 0.5% too large with Y, La or Lu."], "values": {"volume_Å3_per_atom": 14.21, "density_g_per_cm3": 5.57, "formation_energy_eV_per_atom": -0.725, "band_gap_eV": 0.0, "magnetic_order_without_4f_moments": "none"}, "structure": {"cell": {"a": 5.545}, "sites": [["Pr", "4a", 0, 0, 0], ["H", "8c", 0.25, 0.25, 0.25]], "relaxed_in": "SCAN", "starting_structure": "a measured one, of the deuterated compound, from the Crystallography Open Database", "before_relaxation": {"space_group": "Fm-3m", "cell": {"a": 5.491}, "sites": [["Pr", "4a", 0, 0, 0], ["H", "8c", 0.25, 0.25, 0.25]]}}, "measured": ["Measured at an unlisted temperature: a = 5.491 Å (Arons and Cable, Solid State Communications 55, 835, 1985; COD 1537670). That crystal had deuterium in place of hydrogen. The relaxed volume is 3.0% larger."], "notes_on_the_results": {"notes": ["Relaxed PrH₂: space group Fm-3m, 3 atoms in the primitive cell, 14.21 Å³ per atom, 5.57 g/cm³", "Neighbours: Pr has 8 H at 2.40 Å and 12 Pr at 3.92 Å [PrH₈ cube]. H has 4 Pr at 2.40 Å.", "Formation energy: −0.725 eV per atom, from double hcp Pr (space group P6_3/mmc) and H₂ molecules.", "Magnetism: no moments. No lower state came from starting with parallel spins. The first, coarse run had moments, which died in the relaxation. Pr's 4f moment is left out, since its 4f electrons are held in the core.", "Band gap (SCAN): none, so it is a metal. The density of states at the Fermi level, averaged over about 0.1 eV, is 0.26 per eV per atom."]}, "run_times": {"this_calculation": ["VASP, SCAN single point, 3 runs (3 atoms, light settings): from 15 s (8×8×8 k-mesh) to 26 s (8×8×8 k-mesh, spin-polarised) on 4 vCPUs (AMD EPYC), summing to 58 s.", "The learned potential PET-OMat, finite-difference Hessian to precondition DFT's relaxation, 3 runs (3 atoms): 6 to 9 s each on 4 vCPUs (AMD EPYC), summing to 22 s.", "VASP, SCAN relaxation, 3 runs (3 atoms, 3 steps): from 77 s (8×8×8 k-mesh, spin-polarised) to 99 s (14×14×14 k-mesh) on 4 vCPUs (AMD EPYC), summing to 4.5 min.", "VASP, SCAN single point with band energies (3 atoms, 1,024 k-points, bands at 108 k-points): 43 s on 4 vCPUs (AMD EPYC).", "Together these used 26 vCPU-minutes."]}}